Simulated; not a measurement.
{"formula": "TlLa(SO3)2", "space_group": "C2/c", "property": "relaxed structure and formation energy", "method": {"name": "r²SCAN", "program": "our DFT code", "known_error": "On oxides and halides in our tests, it missed measured formation enthalpies by 0.07 eV per atom and volumes by 1% on average. Its competing phases and elements may have used any of our builds. Put on one zero, their energies agreed within 0.13 meV per atom in nine of ten, but about one magnetic run in fifty ended in another state."}, "notes": ["The values with spin–orbit coupling rest on a further run, with no atom moved. All the others leave it out. In our tests on six compounds, our DFT code and VASP differed by 0.01 eV per atom on average in the coupling's effect on the formation energy.", "The hull is built from a list of measured and predicted phases of these elements, in the same method. Most of those were relaxed by a learned potential and then loosely by DFT, which in a few left the potential's cell as it was.", "Without spin–orbit coupling, which lowers free atoms of Tl, Pb, Bi and Po, the cohesive energy is too high.", "A label such as O1 counts that element's sites, in the structure's order.", "Our list of phases has no other structure of this formula, so none was compared.", "The gap in r²SCAN is typically 20 to 30% too narrow, by our tests.", "With spin–orbit coupling a gap in r²SCAN is usually too narrow, so it needn't be nearer the real one than the gap without."], "structure": {"cell": {"a": 9.139, "b": 10.106, "c": 8.314, "beta": 116.07}, "sites": [["Tl", "4e", 0, 0.1432, 0.25], ["La", "4e", 0, 0.55, 0.25], ["S", "8f", 0.2118, 0.1253, 0.7712], ["O", "8f", 0.1127, 0.3976, 0.0773], ["O", "8f", 0.189, 0.2743, 0.7599], ["O", "8f", 0.2374, 0.0836, 0.6083]], "relaxed_in": "r²SCAN", "before_relaxation": {"source": "a calculated one from the Alexandria database", "space_group": "C2/c", "cell": {"a": 9.183, "b": 10.226, "c": 8.421, "beta": 116.05}, "sites": [["Tl", "4e", 0, 0.1419, 0.25], ["La", "4e", 0, 0.5509, 0.25], ["S", "8f", 0.214, 0.1264, 0.7731], ["O", "8f", 0.1108, 0.3982, 0.0751], ["O", "8f", 0.1912, 0.2748, 0.7636], ["O", "8f", 0.2421, 0.0862, 0.6119]]}}, "values": {"formation_energy_eV_per_atom": -1.96, "energy_above_hull_meV_per_atom": 100, "cohesive_energy_eV_per_atom": 4.86, "band_gap_eV": 3.95, "gap_is_direct": false, "least_direct_gap_eV": 4.05, "density_g_per_cm3": 4.85, "volume_Å3_per_atom": 17.24, "magnetic_order": "none", "formation_energy_with_spin_orbit_eV_per_atom": -1.942, "band_gap_with_spin_orbit_eV": 3.63, "least_direct_gap_with_spin_orbit_eV": 3.69, "dimensions_of_bonding": 3, "is_polar": false, "nearest_neighbours_Å": {"S–O": 1.52, "La–O": 2.45, "Tl–O": 2.87}, "neighbours": {"Tl": "6 O (2 at 2.87, 2 at 3.00 and 2 at 3.32 Å) and 2 S at 3.29 Å [2 more O at 3.51 Å]", "La": "8 O at 2.45 to 2.61 Å", "S": "3 O (1 at 1.52, 1 at 1.53 and 1 at 1.56 Å) and 1 Tl at 3.29 Å", "O1": "1 S at 1.56 Å, 2 La at 2.51 and 2.61 Å and 1 Tl at 3.32 Å", "O2": "1 S at 1.52 Å, 1 La at 2.45 Å and 1 Tl at 3.00 Å", "O3": "1 S at 1.53 Å, 1 La at 2.55 Å and 1 Tl at 2.87 Å"}, "lowest_mixture_of_other_formulas": [{"formula": "TlLa(SO4)2", "space_group": "C2/c", "share_of_atoms": 0.72, "formation_energy_eV_per_atom": -2.083, "structure_is_by_analogy": true}, {"formula": "La2O2(SO4)", "space_group": "C2/c", "share_of_atoms": 0.18, "formation_energy_eV_per_atom": -2.959, "structure_is_from": "the Materials Project"}, {"formula": "Tl2S5", "space_group": "P2_12_12_1", "share_of_atoms": 0.06, "formation_energy_eV_per_atom": -0.201, "structure_is_from": "the Materials Project"}, {"formula": "Tl4S3", "space_group": "P2_1/c", "share_of_atoms": 0.04, "formation_energy_eV_per_atom": -0.382, "structure_is_from": "the Materials Project"}], "energy_above_that_mixture_meV_per_atom": 100}, "notes_on_the_results": {"notes": ["DFT reaches this structure both by itself and after a learned potential has taken the relaxation's first steps. No distortion of lower symmetry was looked for, except any that an order of spins or orbitals brings, so the crystal may be unstable against one.", "Through its 6 O, Tl shares edges with 1 La and 2 S, and corners with 6 La and 2 S. Through its 8 O, La shares edges with 1 Tl, 2 La and 2 S, and corners with 6 Tl and 4 S. Through its 3 O, S shares edges with 1 Tl and 1 La, and corners with 1 Tl and 2 La.", "The formation energy is relative to hcp Tl, double hcp La, orthorhombic S₈ and O₂ molecules.", "No moments survive from a start with parallel spins.", "The band gap is indirect, from a point near k = (0.08, 0, −0.27) to a point near k = (0.67, 0, −0.21). The least direct gap lies at a point near k = (0.17, 0, 0). Here k is in the reciprocal axes of the conventional cell."]}, "run_times": {"relaxation_and_ground_state": ["The learned potential PET-MAD, first guess at the structure, which DFT may not use (20 atoms): 13 s on 4 vCPUs (Intel Xeon).", "Our DFT code, r²SCAN single point, 3 runs (20 atoms): from 16 s (3×3×3 k-mesh) to 32 s (32 k-points, spin-polarised) on 4 vCPUs (Intel Xeon), summing to 71 s.", "Our DFT code, r²SCAN relaxation, 4 runs (20 atoms): from 11 s (3×3×3 k-mesh, 6 steps) to 24 s (32 k-points, 11 steps) on 16 vCPUs (Intel Xeon), summing to 63 s.", "Our DFT code, r²SCAN single point with band energies, 2 runs (20 atoms, 32 k-points): 11 s (bands at 33 k-points) and 17 s (bands at 74 k-points) on 16 vCPUs (Intel Xeon).", "Our DFT code, r²SCAN+SOC single point with band energies, 2 runs (20 atoms, 3×3×3 k-mesh): 8 s (with a search for the band edges over many further k-points) and 18 s (bands at 13 k-points) on 16 vCPUs.", "Together these used 37 vCPU-minutes."]}}